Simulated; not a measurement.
{"defect": "interstitial C", "place": "in the electrode's outer plane at interface 1", "stack": "amorphous HfO₂ between TiN(001) electrodes with 5.2 more O per nm²", "series": ["Interstitial C, in a stack of amorphous HfO₂ between TiN(001) electrodes with 5.2 more O per nm², by its depth", "Interstitials at interface 1, in a stack of amorphous HfO₂ between TiN(001) electrodes with 5.2 more O per nm², by the element", "Interstitial C at the interface, for amorphous HfO₂ between electrodes, by the electrode"], "model": "The clean cell has 301 atoms and an area of 116 Å², with sides of 10.8 and 10.8 Å. It repeats the electrode and the oxide with no vacuum, so it's a shorted capacitor with two interfaces, whose outer planes of metal are 20.0 Å apart. The electrode is 5 atomic planes of rock-salt TiN(001). It has r²SCAN's lattice. The oxide has 6 O atoms beyond its formula for each interface. So thin a glass lies partly in layers along the electrodes. In r²SCAN this glass's bands lie about 0.3 eV higher in its middle than near its faces, which a charged defect feels, and which the given edges average out. The learned potential PET-MAD melted the oxide and cooled it over 19 ps to its bulk's density, with springs that kept the electrode whole and the layers from mixing. r²SCAN took the lowest of 3 such stacks, tried 14 local disturbances on it (none of the last round lowered it by over 0.06 eV), and relaxed its atoms and period. It is one model, and a real interface has many structures. A barrier comes from a straight line through the oxide's inner potentials, extended towards the metal, though in a glass they can bend. ", "method": "Plane-wave PAW DFT, with waves that fade out about a cutoff of 510 eV and end at 561, a shifted 2×2×1 k-mesh and 0.2 eV of Gaussian smearing, extrapolated to none. The meta-GGA r²SCAN relaxed all the atoms. The screened hybrid HSE06, the meta-GGA LAK and the GGA PBEsol are single points on its structures. Each functional's last run had a search for lower electronic states, and a free spin unless a note says otherwise. A hybrid gives the oxide the widest gap of these, and is the least suited to the metal. The learned potential PET-MAD tried it in 14 voids of this region, and relaxed 26 more starts around the best. r²SCAN relaxed 3 of the resulting forms. Before r²SCAN's lowest form was chosen, another learned potential relaxed 64 distortions of the best so far, and r²SCAN relaxed 1 of the new forms that it gave. The lattice is the clean stack's. Every formation energy includes r²SCAN's step to a 4×4×1 mesh, which is −0.02 eV. The oxide's band edges are its bulk's in the same functional, lined up by the potential at its inner atoms. A glass's lie in the tails of its bands. The cell is neutral, so any charge on the defect comes from the electrodes, whose Fermi level sets it. Every value is for this cell's 8.6 × 10¹³ defects per cm², with no correction to a lone defect. Inside the oxide that density favours smaller charges, lowers a positive defect's levels and raises a negative one's. No value has vibrations or temperature.", "known_errors": "Against 10 measured barriers for electrons, in stacks with stoichiometric interfaces, HSE06 was 1.34 eV off on average (42% of their size), mostly too low. That failed our check, as it did no better between like cases than predicting no change. Against 8 measured barriers for electrons, in stacks with oxidised interfaces, HSE06 was 0.80 eV off on average (25% of their size), mostly too low. That failed our check, as it did no better between like cases than predicting no change. A defect's shift of the barrier had the measured sign in 9 of 9 cases in HSE06, as a median over sites, though 7 of those medians were under 0.1 eV. No formation energy or size of a shift was checked. Where this model's barriers differ from a real gate's, a defect inside the oxide can take another charge there, and its energy differs by about its charge times that. In r²SCAN, doubling the cell's area (at one k-point) lowered the formation energies of charged defects inside the oxide by 0.07 to 0.21 eV in HfO₂ (four cases, averaging 3.5% of their mean size) and by 0.4 to 0.5 eV in SiO₂ (three, 23%). It moved two in amorphous Al₂O₃ by −0.1 and +0.7 eV, the second of which had rebuilt the small cell's glass, and two at an interface by up to 0.06 eV. A harder search, from other random starts, agreed within 0.02 eV in 22 of 23 sampled cases, and lowered one O vacancy in a glass by 1.4 eV (23%). Both used only PET-MAD. Further starts from another learned potential lowered 5 of 50 cases by over 0.1 eV, by a median of 0.4 eV (19%) and up to 4.8, and the method says whether this case had those. No search annealed, so a lower form can still be missed, above all in a glass.", "notes": ["In r²SCAN Ti124 has left its site, in the electrode's outer plane at interface 1, for a place 2.2 Å away and 1.9 Å from the electrode's outer plane at interface 1. So the values are of the defect together with that rearrangement.", "In r²SCAN the bonding also changed over 5 Å from the defect (Hf176–O223, Hf176–O292, Hf134–O219 and Hf211–O253), which is particular to this model, and the bands' shifts include that dipole. Atoms there moved by up to 1.0 Å, so in another cell the energy could differ by half an eV or more."], "conventions": "A formation energy exchanges atoms with graphite. A solid element has its r²SCAN structure and no spin. Edges and peaks count from the Fermi level, and the near atoms' places from the defect, with z rising through the oxide from interface 1 to 2. The barrier runs from the Fermi level to the oxide's conduction edge. The bands' shift fades towards a far electrode because the two are shorted. The barrier's shift follows that of the bands back to the nearer interface, and a positive one raises the electrode's effective work function.", "formation_energy_eV": {"HSE06": 2.21, "LAK": 2.27, "r²SCAN": 2.12, "PBEsol": 2.14}, "shift_of_that_barrier_eV": {"HSE06": -0.08, "LAK": -0.06, "r²SCAN": -0.06, "PBEsol": -0.04}, "agreement_of_the_functionals": {"formation_energy": "the same sign in all, with a spread of 0.15 eV, or 7% of its mean size", "shift_of_the_barrier": "the same sign in all, with a spread of 0.04 eV, or 67% of its mean size"}, "relaxed_structure": {"r²SCAN": {"bonds_angstrom": {"C302": {"N120": 1.32, "Ti100": 1.99, "Ti123": 2.29, "Ti110": 2.34}}, "new_bonds_between_host_atoms_angstrom": {"N120–Hf201": 2.28, "Ti124–O188": 2.05, "Ti124–O216": 1.82, "Hf176–O223": 2.41, "Hf176–O292": 2.11}, "broken_bonds_angstrom": {"N90–Ti124": 4.36, "Ti100–N120": 3.23, "Ti110–N120": 2.96, "N112–Ti124": 4.2, "N113–Ti124": 3.29, "N120–Ti123": 3.06, "Hf134–O219": 2.84, "Hf176–O216": 3.41, "Hf211–O253": 2.89}, "largest_move_of_a_host_atom_angstrom": {"within 5 Å": 2.21, "beyond": 1.05}, "near_atoms_angstrom": {"C302": [0.0, 0.0, 0.0], "N120": [-0.58, 0.16, 1.17], "Ti100": [0.05, -0.06, -1.99], "Ti128": [-2.1, -0.65, 0.07], "Ti123": [2.24, 0.46, 0.03], "Ti110": [0.54, -2.27, -0.07], "O230": [0.63, -2.19, 1.88], "N121": [-2.56, 1.54, -0.05], "N98": [-2.01, -0.53, -2.16], "N90": [-0.33, 1.98, -2.24], "O291": [2.34, 0.33, 1.88], "N89": [2.16, 0.32, -2.14], "N108": [-1.59, -2.61, -0.21], "Ti124": [-1.69, 1.79, 1.9], "N80": [0.51, -2.18, -2.16], "N112": [1.93, 2.46, -0.12], "N105": [2.59, -1.76, -0.1]}}}, "other_minima_without_the_electronic_search": {"r²SCAN": [{"eV_higher": 0.25, "bonded_to": "four Ti and one N"}, {"eV_higher": 1.26, "bonded_to": "one Hf, one N and one O"}, {"eV_higher": 1.35, "bonded_to": "two Ti, one Hf and one N"}]}, "electrons": {"HSE06": {"bader_charges": {"C302": -0.5, "N120": -1.48, "Ti100": 1.87, "Ti123": 2.11, "Ti110": 2.04}, "their_changes_from_the_clean_stack": {"N120": 0.25, "Ti100": -0.06, "Ti123": 0.0, "Ti110": -0.07}, "spin_on_the_near_atoms_muB": 0.0, "shift_of_the_oxide's_bands_eV_by_distance_from_that_interface": {"4 Å": -0.1, "7 Å": -0.06, "10 Å": -0.03, "13 Å": -0.02, "16 Å": 0.0}}, "LAK": {"bader_charges": {"C302": -0.49, "N120": -1.53, "Ti100": 1.9, "Ti123": 2.11, "Ti110": 2.05}, "their_changes_from_the_clean_stack": {"N120": 0.22, "Ti100": -0.05, "Ti123": -0.01, "Ti110": -0.07}, "spin_on_the_near_atoms_muB": 0.0, "shift_of_the_oxide's_bands_eV_by_distance_from_that_interface": {"4 Å": -0.08, "7 Å": -0.05, "10 Å": -0.02, "13 Å": -0.01, "16 Å": 0.0}}, "r²SCAN": {"bader_charges": {"C302": -0.45, "N120": -1.47, "Ti100": 1.83, "Ti123": 2.05, "Ti110": 1.98}, "their_changes_from_the_clean_stack": {"N120": 0.23, "Ti100": -0.06, "Ti123": -0.01, "Ti110": -0.07}, "spin_on_the_near_atoms_muB": 0.0, "shift_of_the_oxide's_bands_eV_by_distance_from_that_interface": {"4 Å": -0.09, "7 Å": -0.05, "10 Å": -0.02, "13 Å": -0.01, "16 Å": 0.0}}, "PBEsol": {"bader_charges": {"C302": -0.43, "N120": -1.36, "Ti100": 1.72, "Ti123": 1.93, "Ti110": 1.87}, "their_changes_from_the_clean_stack": {"N120": 0.24, "Ti100": -0.05, "Ti123": -0.01, "Ti110": -0.07}, "spin_on_the_near_atoms_muB": 0.0, "shift_of_the_oxide's_bands_eV_by_distance_from_that_interface": {"4 Å": -0.08, "7 Å": -0.04, "10 Å": -0.01, "13 Å": -0.01, "16 Å": 0.01}}}, "run_times": ["survey of an interstitial's places with the learned potential PET-MAD (302 atoms): 109 s on 16 vCPUs (Intel Xeon).", "search of the defect's forms with the learned potential PET-MAD (302 atoms): 455 s on 16 vCPUs (Intel Xeon).", "relaxation with r²SCAN, 5 runs (301 to 302 atoms): 154 to 1,789 s each on 16 vCPUs (AMD EPYC, Intel Xeon).", "single point with r²SCAN, 2 runs (301 atoms): 286 to 718 s each on 32 vCPUs (AMD EPYC).", "relaxations with a learned potential, and not DFT (302 atoms): 11 s on one shared H100.", "single point with r²SCAN, 2 runs (302 atoms): 21 to 58 s each on one H100.", "relaxation with r²SCAN (301 atoms): 25 s on one H100.", "single point with HSE06 (301 atoms): 254 s on one H200.", "single point with HSE06 (302 atoms): 297 s on one H100.", "single point with LAK (301 atoms): 704 s on 32 vCPUs (AMD EPYC).", "single point with LAK (302 atoms): 61 s on one H100.", "single point with PBEsol (301 atoms): 631 s on 32 vCPUs (AMD EPYC).", "single point with PBEsol (302 atoms): 40 s on one H100."]}